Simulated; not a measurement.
{"formula": "LaPrNd2O4Se3", "space_group": "Amm2", "property": "refractive index and optical absorption", "method": {"name": "r²SCAN by independent particles, moved to HSE06's gap, without excitons, local fields, phonons or spin–orbit coupling", "program": "our DFT code", "known_error": "We have no test with 4f electrons held in the core, and in our tests on 54 other crystals with direct gaps over 1.2 eV, it missed the refractive index measured below the gap by 3% on average."}, "notes": ["The onsets share the error of HSE06's gap. In our tests on six semiconductors with 4f electrons in the core, HSE06's gap was narrower than the measured one, mostly an edge of absorption, by 0.35 eV on average and by up to 0.6.", "Coordinates of k are in the reciprocal axes of the conventional cell.", "The remaining notes are on the crystal's structure and ground state.", "Pr and Nd are calculated as trivalent, with their 4f electrons held in the core, so those moments and levels are left out. Their PAW files are pslibrary's, regenerated with an added f projector that was set by agreement with VASP.", "Pr's filled 4f level can really lie above the anions' bands, and narrow the gap greatly.", "The gap in r²SCAN is typically 20 to 30% too narrow, by our tests."], "structure": {"cell": {"a": 8.499, "b": 4.046, "c": 13.09}, "sites": [["La", "2a", 0, 0, 0], ["Pr", "2b", 0.5, 0, 0.0185], ["Nd", "4c", 0.2368, 0, 0.6843], ["O", "2a", 0, 0, 0.5882], ["O", "2b", 0.5, 0, 0.6175], ["O", "4c", 0.2444, 0, 0.0906], ["Se", "2a", 0, 0, 0.3081], ["Se", "4c", 0.3535, 0, 0.3561]], "relaxed_in": "r²SCAN", "starting_structure": "a calculated one from the Open Quantum Materials Database"}, "values": {"refractive_index_at_long_wavelengths": 2.63, "electronic_permittivity": 6.94, "refractive_index_at_589_nm": 3.22, "refractive_index_at_589_nm_by_polarisation": {"along a": 4.48, "along b": 2.4, "along c": 2.31}, "birefringence_at_long_wavelengths": 1.023, "birefringence_at_589_nm": 2.171, "abbe_number": null, "onset_of_direct_absorption_at_1_per_μm_eV": 2.31, "onset_above_band_gap_eV": 0.15, "onset_of_direct_absorption_at_10_per_μm_eV": 2.41, "direct_absorption_at_589_nm_per_μm": 0, "efficiency_of_an_ideal_solar_cell_0.5_μm_thick_by_direct_absorption_percent": 15.1}, "ground_state": {"method": "r²SCAN", "program": "our DFT code", "energy_above_hull_meV_per_atom": 0, "magnetic_order_without_4f_moments": "none"}, "notes_on_the_results": {"notes": ["Every transition is moved up by 0.51 eV, which makes the least direct gap 2.23 eV, as in HSE06. The band gap in HSE06 is 2.16 eV, and without phonons nothing is absorbed between the two.", "The transition across r²SCAN's least direct gap, at the zone-boundary point k = (0.5, 0, 0), is weak: its Kane energy 2|p|²/m is 0.03 eV, as a mean over polarisations (0.00 along a, 0.09 along b and 0.00 along c). The first transition at that point whose mean Kane energy is 1 eV or more lies 0.10 eV higher.", "Some polarisation reaches 1 per μm at 2.30 eV, and at 3.57 eV all of them do, a spread of 1.27 eV. By axis, it is first reached at 2.30 eV along a, 3.57 eV along b and 3.47 eV along c.", "Up to 9 eV, the mean ε₂, smoothed by 0.1 eV, has peaks of 15 at 2.7 eV and 7.6 at 7.3 eV.", "The mean index rises by 1.7093 from 656 to 486 nm, for an Abbe number of 1.3, which doesn't count, since the crystal absorbs at or near those wavelengths.", "Sunlight (AM1.5G) offers 11.3 mA/cm² above the band gap of 2.16 eV, of which a film 500 nm thick on a mirror, with no reflection at its front, absorbs 8.8 by direct transitions. With only the radiative loss of a perfect absorber with that gap, a film's efficiency would be 15.1%.", "Local fields, which are strong in a molecule or a molecular ion, would lower the index most along its bonds, and can halve the birefringence. The 4f electrons of Pr and Nd are held in the core, so every transition from or to them is missing, and the real crystal can absorb light below these onsets. r²SCAN misplaces the f levels of La, so the transitions from or to them are unreliable."]}, "run_times": {"this_property": ["Our DFT code, HSE06 single point with band energies (11 atoms, 48 k-points, bands at 2 k-points): 1.8 min on 16 vCPUs (Intel Xeon).", "Our DFT code, r²SCAN single point with independent-particle optics (11 atoms, 96 k-points, 129 bands, k·p interpolation between the k-points): 2.0 min on 4 vCPUs (Intel Xeon).", "Our DFT code, r²SCAN single point with independent-particle optics (11 atoms, 96 k-points, 1 k-point for the optics, 46 empty bands): 82 s on 4 vCPUs (Intel Xeon).", "Together these used 42 vCPU-minutes."]}}